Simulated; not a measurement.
{"formula": "Ba4Y2Cu5PdO14", "space_group": "Fmmm", "property": "lattice thermal conductivity", "of": {"temperature_K": 300}, "method": {"name": "harmonic phonons by finite displacements in r²SCAN", "program": "Our DFT code for the forces and phonopy 4.13 for the interpolation, with our own scripts for the force constants and sums", "known_error": "In our tests of r²SCAN, 11 of 136 crystals with a measured structure had an imaginary mode, and in 7 crystals whose lowest mode was at 20i to 73i cm⁻¹, VASP's lay within 9 cm⁻¹ of it."}, "notes": ["The electrons are smeared by 0.15 eV, which weakens any anomaly that comes from the Fermi surface.", "The k-points can move a metal's low modes far: in our tests a denser mesh raised one by half in one metal, and made a large imaginary one real in another.", "The spectrum is that of this magnetic state, and weak moments that the real metal lacks could hide an instability.", "Wavevectors q are in the reciprocal axes of the conventional cell.", "The remaining notes are on the crystal's structure and ground state.", "r²SCAN binds monovalent Cu in oxides too weakly against divalent Cu and the metal, by about 0.1 eV for each Cu atom in our test against measurement. So it makes Cu₂O unstable against CuO and Cu, though the real one is stable.", "Without a U, r²SCAN can turn an insulating oxide or halide with moments into a metal.", "r²SCAN can give a metal moments that are too large, or that the real one lacks, and can choose the wrong order."], "caution": "Some of these results are doubtful; see the notes after them.", "values": {"conductivity_W_per_m_K": null}, "structure": {"cell": {"a": 7.633, "b": 7.781, "c": 23.441}, "sites": [["Ba", "16j", 0.25, 0.25, 0.0922], ["Y", "8f", 0.25, 0.25, 0.25], ["Cu", "4a", 0, 0, 0], ["Cu", "8i", 0, 0, 0.1788], ["Cu", "8i", 0, 0, 0.3219], ["Pd", "4b", 0, 0, 0.5], ["O", "8h", 0, 0.2398, 0], ["O", "8i", 0, 0, 0.0794], ["O", "8i", 0, 0, 0.4156], ["O", "16m", 0, 0.2489, 0.1891], ["O", "16n", 0.249, 0, 0.1896]], "relaxed_in": "r²SCAN", "starting_structure": "a calculated one from the Alexandria database"}, "ground_state": {"method": "r²SCAN", "program": "our DFT code", "energy_above_hull_meV_per_atom": 20, "magnetic_order": "ferrimagnetic"}, "notes_on_the_results": {"notes": ["No conductivity was calculated, since the Boltzmann equation needs every phonon to be real.", "The imaginary modes weren't calculated again with more k-points, although too few can make one where the bands are steep.", "There are imaginary modes at 5 of the 5 wavevectors that were calculated. The lowest calculated mode is 158i cm⁻¹ at the zone-boundary point q = (1, 0, 0). It has 100% of its kinetic energy on O, and moves the atoms mostly along a. O moves furthest. So in r²SCAN the crystal would distort at 0 K, but that functional can invent such a mode in a magnetic metal. In our test it gave a stable ferromagnet (hcp Co) a mode of about 250i cm⁻¹ in two codes, where PBEsol has a real one at 266 cm⁻¹."]}, "run_times": {"this_property": ["Our DFT code, r²SCAN single point, 107 runs (spin-polarised): from 68 s (26 atoms, 192 k-points) to 9.6 min (52 atoms, 96 k-points) on 16 vCPUs, summing to 9.4 h.", "phonopy, phonon spectrum and thermal properties from given force constants (26 atoms): 2 s on 4 vCPUs (AMD EPYC).", "phonopy, phonon density of states from given force constants (26 atoms): 1 s on 4 vCPUs (AMD EPYC).", "Together these used 150 vCPU-hours."]}}